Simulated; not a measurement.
{"formula": "CeIr2B2", "space_group": "Fddd", "property": "a calculation that gave no result", "of": {"calculation": "magnetocrystalline anisotropy", "settings": {"functional": "r2SCAN", "self-consistent": false}}, "method": {"name": "magnetocrystalline anisotropy, for the crystal as relaxed in r²SCAN", "program": "dft"}, "notes": ["The remaining notes are on the crystal's structure and ground state.", "r²SCAN leaves the 4f electron of trivalent Ce at the Fermi level, which can make an insulator a metal. A partly filled 4f shell has several states in r²SCAN, and a calculation can end in one that is up to 0.1 eV per atom above the lowest.", "r²SCAN can give a metal moments that are too large, or that the real one lacks, and can choose the wrong order."], "caution": "The crystal's structure or ground state is in some doubt; see the notes after the results.", "structure": {"origin_choice": 2, "cell": {"a": 6.041, "b": 9.397, "c": 10.608}, "sites": [["Ce", "8a", 0.125, 0.125, 0.125], ["Ir", "16g", 0.125, 0.125, 0.4947], ["B", "16f", 0.125, 0.4466, 0.125]], "relaxed_in": "r²SCAN", "starting_structure": "a measured one from the Crystallography Open Database"}, "ground_state": {"method": "r²SCAN", "program": "dft", "energy_above_hull_meV_per_atom": 0, "magnetic_order": "ferromagnetic", "kind_of_order_is_decided_in_this_method": false}, "notes_on_the_results": {"notes": ["The anisotropy is not settled, since the spins' response to spin–orbit coupling could not be solved.", "The remaining notes are on the crystal's structure and ground state.", "The magnetic order is undecided, since the lowest states are too close to rank with confidence."]}, "run_times": {"this_calculation": ["r²SCAN single point with force-theorem magnetic anisotropy, stopped by an error (10 atoms, 256 k-points, spin-polarised): 45 s on 16 vCPUs (AMD EPYC)."]}}